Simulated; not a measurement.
{"formula": "ZrMn3Rh4", "space_group": "Im-3m", "property": "magnetic moments under pressure", "method": {"name": "r²SCAN, from cells of slightly less and more volume with the shape and atoms relaxed, at 0 K", "program": "dft", "known_error": "In our tests of r²SCAN on three strongly magnetic metals, the net moment's fall with pressure was within 12% of the measured one in two of them, but three times too small in YFe₂, and in 29 crystals whose d ln m/d ln V was 1 or more, another meta-GGA found no magnetic order in half, and typically differed by a factor of two in the rest."}, "notes": ["r²SCAN can give V, Cr or Mn moments that are too large, or that the real metal lacks, and may then make it far too soft. In one test, on ten metals in which a third or more of the atoms were of those elements and had at least 1 μB, three bulk moduli were 24 to 43% below the measured ones, and the rest within 18%.", "The remaining notes are on the crystal's structure and ground state.", "r²SCAN can give a metal moments that are too large, or that the real one lacks, and can choose the wrong order.", "r²SCAN's large moments on Mn made several metals' volumes over 5% too large in our tests."], "values": {"log_moment_slope_with_log_volume": 0.36, "hydrostatic_bulk_modulus_GPa": 178}, "structure": {"cell": {"a": 6.205}, "sites": [["Zr", "2a", 0, 0, 0], ["Mn", "6b", 0, 0.5, 0.5], ["Rh", "8c", 0.25, 0.25, 0.25]], "relaxed_in": "r²SCAN", "starting_structure": "a calculated one from the Alexandria database"}, "ground_state": {"method": "r²SCAN", "program": "dft", "energy_above_hull_meV_per_atom": 0, "magnetic_order": "ferromagnetic"}, "notes_on_the_results": {"notes": ["With 2% less and more volume (steps of 0.02 in ln V), and the shape and atoms relaxed, in the same magnetic order, the pressure changes by +3.73 and −3.37 GPa, which is a bulk modulus of 178 GPa.", "The integral of the spin density's size, which is 1.89 μB per atom, changes by −0.70% when squeezed and by +0.73% when stretched, so d ln m/d ln V is 0.36. The net moment changes by −0.053 and +0.062 μB per formula unit."]}, "run_times": {"this_property": ["r²SCAN relaxation in a fixed cell, 3 runs (8 atoms, 9×9×9 k-mesh, spin-polarised, 1 step): 6 to 16 s each on 16 vCPUs, summing to 28 s."]}}